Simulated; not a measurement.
{"formula": "ZnV2O(PO4)2", "space_group": "Pnma", "property": "relaxed structure and formation energy", "method": {"name": "r²SCAN+U (U = 1 eV on V)", "program": "dft", "known_error": "On oxides and halides with a U in our tests, it missed measured formation enthalpies by 0.03 eV per atom and volumes by 1% on average. Its competing phases and elements may have used any of our builds. Put on one zero, their energies agreed within 0.13 meV per atom in nine of ten, but about one magnetic run in fifty ended in another state."}, "notes": ["A learned potential took the relaxation's first steps, and DFT finished it. No distortion of lower symmetry was looked for, except any that an order of spins or orbitals brings, so the crystal may be unstable against one.", "The hull is built from a list of measured and predicted phases of these elements, in the same method. Most of those were relaxed by a learned potential and then loosely by DFT, which in a few left the potential's cell as it was.", "The energies of the metals with a U, and of O₂, F₂ and Cl₂, each have a shift that is fitted to measured formation enthalpies.", "A label such as V1 counts that element's sites, in the structure's order.", "The formation energy is relative to hcp Zn, V's fitted energy, black P (measured enthalpies usually start from red P or else from white P, which lies higher) and O₂'s fitted energy.", "In our tests on oxides, the gap in r²SCAN with a U missed measured ones by 0.5 eV on average, and was about as often too wide as too narrow.", "r²SCAN+U can choose the wrong magnetic order, or give one to a crystal that really has none."], "caution": "Some of these results are doubtful; see the notes after them.", "structure": {"cell": {"a": 14.175, "b": 6.21, "c": 7.23}, "sites": [["Zn", "4c", 0.2274, 0.25, 0.0742], ["V", "4a", 0, 0, 0], ["V", "4c", 0.1233, 0.25, 0.6463], ["P", "4c", 0.3066, 0.25, 0.6122], ["P", "4c", 0.4273, 0.25, 0.1291], ["O", "4c", -0.0007, 0.25, 0.5198], ["O", "4c", 0.0493, 0.25, 0.8682], ["O", "4c", 0.234, 0.25, 0.4553], ["O", "4c", 0.247, 0.25, 0.7937], ["O", "4c", 0.4737, 0.25, 0.3217], ["O", "8d", 0.1349, 0.5381, 0.1061], ["O", "8d", 0.1432, 0.5608, 0.6188]], "relaxed_in": "r²SCAN+U (U = 1 eV on V)", "before_relaxation": {"source": "a calculated one from the Materials Project", "space_group": "Pnma", "cell": {"a": 14.325, "b": 6.305, "c": 7.446}, "sites": [["Zn", "4c", 0.2312, 0.25, 0.0705], ["V", "4a", 0, 0, 0], ["V", "4c", 0.1224, 0.25, 0.6471], ["P", "4c", 0.3058, 0.25, 0.6136], ["P", "4c", 0.4294, 0.25, 0.1336], ["O", "4c", 0.0014, 0.25, 0.5116], ["O", "4c", 0.0471, 0.25, 0.8677], ["O", "4c", 0.232, 0.25, 0.4619], ["O", "4c", 0.247, 0.25, 0.7931], ["O", "4c", 0.4749, 0.25, 0.323], ["O", "8d", 0.136, 0.5391, 0.1051], ["O", "8d", 0.1414, 0.5623, 0.6222]]}}, "values": {"formation_energy_eV_per_atom": -2.41, "energy_above_hull_meV_per_atom": 56, "band_gap_eV": 1.06, "gap_is_direct": true, "least_direct_gap_eV": 1.06, "density_g_per_cm3": 3.89, "volume_Å3_per_atom": 11.36, "magnetic_order": "ferromagnetic", "kind_of_order_is_decided_in_this_method": false, "net_moment_μB_per_formula_unit": 4.0, "dimensions_of_bonding": 3, "is_polar": false, "nearest_neighbours_Å": {"P–O": 1.48, "V–O": 1.92, "Zn–O": 2.05}, "neighbours": {"Zn": "6 O (5 at 2.05 to 2.23 and 1 at 2.76 Å) [1 more O at 2.93 Å]", "V1": "6 O (2 at 1.95, 2 at 2.05 and 2 at 2.07 Å) [VO₆ octahedron, angles 77 to 103°]", "V2": "6 O at 1.92 to 2.09 Å [VO₆ octahedron, angles 73 to 111°]", "P1 and P2": "4 O at 1.48 to 1.56 Å", "O1": "1 P at 1.48 Å and 1 V at 1.98 Å (P–O–V 161°)", "O2": "3 V (1 at 1.92 and 2 at 1.95 Å)", "O3": "1 P at 1.53 Å, 1 V at 2.09 Å (P–O–V 91°) and 1 Zn at 2.76 Å", "O4, O6 and O7": "1 P at 1.54 to 1.56 Å, 1 Zn at 2.05 to 2.23 Å and 1 V at 1.96 to 2.07 Å", "O5": "1 P at 1.54 Å and 2 V at 2.05 Å"}, "shortest_distances_of_other_pairs_Å": {"Zn–P": 2.86, "V–V": 3.11, "Zn–V": 3.43}, "lowest_mixture_of_other_formulas": [{"formula": "Zn3V4(PO4)6", "space_group": "P-1", "share_of_atoms": 0.661, "formation_energy_eV_per_atom": -2.454, "structure_is_from": "the Materials Project"}, {"formula": "VPO4", "space_group": "Cmcm", "share_of_atoms": 0.214, "formation_energy_eV_per_atom": -2.574, "structure_is_from": "the Materials Project"}, {"formula": "ZnV2O4", "space_group": "I4_1/a", "share_of_atoms": 0.125, "formation_energy_eV_per_atom": -2.34, "structure_is_from": "the Materials Project"}], "energy_above_that_mixture_meV_per_atom": 56}, "notes_on_the_results": {"notes": ["Through its 6 O, Zn shares an edge with 1 P, and corners with 6 V and 4 P. Through its 6 O, V1 shares edges with 2 V, and corners with 2 Zn, 2 V (V–O–V 127°) and 4 P. Through its 6 O, V2 shares an edge with 1 P, and corners with 4 Zn, 2 V (V–O–V 127°) and 3 P. Through its 4 O, P1 shares an edge with 1 V, and corners with 4 Zn and 2 V. Through its 4 O, P2 shares an edge with 1 Zn, and corners with 5 V.", "No other structure of this formula was found to lie lower.", "The magnetic order is undecided, since the lowest states are too close to rank with confidence.", "The gap depends on the order: in r²SCAN+U and on the same k-points, another state, with opposed spins and no net moment, has a gap that is 0.17 eV wider.", "Occupations of the d shells' natural orbitals, out of 1 for each spin, with U = 1 eV on V: V1, majority 0.99, 0.98, 0.28, 0.20, 0.19 and minority 0.22, 0.17, 0.10, 0.06 × 2; V2, majority 0.98, 0.96, 0.27, 0.21, 0.13 and minority 0.22, 0.19, 0.10, 0.07 × 2.", "The electrons with a U may settle in several states, and this is the lowest that a search found in this cell.", "The band gap is direct, at Γ. Both edges of the gap belong to the majority spin. The conduction bands are as low at the zone-boundary point k = (0.5, 0, 0.5), to within 0.01 eV. Here k is in the reciprocal axes of the conventional cell."]}, "run_times": {"relaxation_and_ground_state": ["The learned potential PET-OMat, first guess at the structure, which DFT may not use (56 atoms): 25 s on 4 vCPUs (Intel Xeon).", "r²SCAN+U single point, 25 runs: from 14 s (56 atoms, 12 k-points, light settings) to 3.8 min (56 atoms, 18 k-points, spin-polarised) on 4 vCPUs, summing to 41 min.", "r²SCAN+U single point, 16 runs (spin-polarised): from 19 s (56 atoms, 12 k-points, light settings) to 3.2 min (112 atoms, 32 k-points) on 16 vCPUs, summing to 12 min.", "r²SCAN+U single point (56 atoms, 64 k-points, spin-polarised): 6 s on one H100 GPU.", "r²SCAN+U search for the lowest filling of the orbitals (56 atoms, 4 k-points, spin-polarised, light settings): 10 min on 16 vCPUs (AMD EPYC).", "r²SCAN+U search for the lowest filling of the orbitals (56 atoms, 4 k-points, spin-polarised, light settings): 90 s on 4 vCPUs (Intel Xeon 6975P-C).", "r²SCAN+U relaxation, 2 runs (56 atoms, 18 k-points, spin-polarised): 3.4 min (6 steps) and 11 min (12 steps) on 4 vCPUs.", "r²SCAN+U single point with band energies (56 atoms, 64 k-points, bands at 36 k-points, spin-polarised): 5 s on one H100 GPU.", "r²SCAN+U single point with band energies (56 atoms, 64 k-points, bands at 15 k-points, spin-polarised): 2.1 min on 4 vCPUs (Intel Xeon 6975P-C).", "Together these used 10 vCPU-hours and 11 s of an H100."]}}